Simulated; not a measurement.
{"formula": "Cs2RbAg3Bi2", "space_group": "R-3m", "property": "relaxed structure and formation energy", "method": {"name": "r²SCAN+rVV10", "program": "our DFT code"}, "notes": ["A learned potential took the relaxation's first steps, and DFT finished it. No distortion of lower symmetry was looked for, except any that an order of spins or orbitals brings, so the crystal may be unstable against one.", "The values with spin–orbit coupling rest on a further run, with no atom moved. All the others leave it out. In our tests on six compounds, our DFT code and VASP differed by 0.01 eV per atom on average in the coupling's effect on the formation energy.", "The hull is built from a list of measured and predicted phases of these elements, in the same method. Most of those were relaxed by a learned potential and then loosely by DFT, which in a few left the potential's cell as it was.", "In our tests the cohesive energies of 22 transition metals missed by 0.4 eV per atom on average, and a compound carries its elements' errors in proportion.", "Without spin–orbit coupling, which lowers free atoms of Tl, Pb, Bi and Po, the cohesive energy is too high.", "The formation energy is relative to bcc Cs, bcc Rb, fcc Ag and rhombohedral Bi.", "Our list of phases has no other structure of this formula, so none was compared.", "The gap in r²SCAN+rVV10 is typically 20 to 30% too narrow, by our tests.", "With spin–orbit coupling a gap in r²SCAN+rVV10 is usually too narrow, so it needn't be nearer the real one than the gap without."], "values": {"formation_energy_eV_per_atom": -0.3, "energy_above_hull_meV_per_atom": 40, "cohesive_energy_eV_per_atom": 2.42, "band_gap_eV": 1.35, "gap_is_direct": false, "least_direct_gap_eV": 1.7, "density_g_per_cm3": 6.19, "volume_Å3_per_atom": 36.63, "magnetic_order": "none", "formation_energy_with_spin_orbit_eV_per_atom": -0.287, "band_gap_with_spin_orbit_eV": 1.15, "least_direct_gap_with_spin_orbit_eV": 1.47, "dimensions_of_bonding": 3, "is_polar": false, "nearest_neighbours_Å": {"Ag–Bi": 2.79, "Cs–Bi": 3.76, "Rb–Bi": 4.24}, "neighbours": {"Cs": "4 Bi (1 at 3.76 and 3 at 3.82 Å), 6 Ag at 3.84 Å, 1 Cs at 3.89 Å and 3 Rb at 4.27 Å", "Rb": "6 Bi at 4.24 Å, 6 Cs at 4.27 Å and 6 Ag at 4.32 Å", "Ag": "2 Bi at 2.79 Å (180° apart), 4 Ag at 3.31 Å, 4 Cs at 3.84 Å and 2 Rb at 4.32 Å", "Bi": "3 Ag at 2.79 Å, 4 Cs (1 at 3.76 and 3 at 3.82 Å) and 3 Rb at 4.24 Å"}, "lowest_mixture_of_other_formulas": [{"formula": "CsRbAgBi", "space_group": "P2_1/m", "share_of_atoms": 0.5, "formation_energy_eV_per_atom": -0.41, "structure_is_from": "OQMD"}, {"formula": "CsBi", "space_group": "P2_1/c", "share_of_atoms": 0.25, "formation_energy_eV_per_atom": -0.541, "structure_is_from": "the Materials Project"}, {"formula": "Ag", "share_of_atoms": 0.25}], "energy_above_that_mixture_meV_per_atom": 40}, "structure": {"cell": {"a": 6.612, "c": 23.22}, "sites": [["Cs", "6c", 0, 0, 0.4161], ["Rb", "3a", 0, 0, 0], ["Ag", "9d", 0.5, 0, 0.5], ["Bi", "6c", 0, 0, 0.2541]], "relaxed_in": "r²SCAN+rVV10", "before_relaxation": {"source": "a calculated one from the Open Quantum Materials Database", "space_group": "R-3m", "cell": {"a": 6.63, "c": 23.409}, "sites": [["Cs", "6c", 0, 0, 0.4156], ["Rb", "3a", 0, 0, 0], ["Ag", "9d", 0.5, 0, 0.5], ["Bi", "6c", 0, 0, 0.2552]]}}, "notes_on_the_results": {"notes": ["No moments survive from a start with parallel spins.", "The band gap is indirect, from a point near k = (0.22, 0.39, 1) to the zone-boundary point k = (0, 0, 1.5). The least direct gap lies at the zone-boundary point k = (0, 0.5, 1). Here k is in the reciprocal axes of the conventional cell."], "on_the_method": {"known_error": "On compounds with a large volume per atom in our tests, it missed measured formation enthalpies by 0.06 eV per atom and volumes by 1.7% on average. Its competing phases and elements may have used any of our builds. Put on one zero, their energies agreed within 0.13 meV per atom in nine of ten, but about one magnetic run in fifty ended in another state."}}, "run_times": {"relaxation_and_ground_state": ["The learned potential PET-MAD, first guess at the structure, which DFT may not use (8 atoms): 12 s on 4 vCPUs (Intel Xeon).", "Our DFT code, r²SCAN+rVV10 single point, 2 runs (8 atoms): 5 s (25 k-points) and 7 s (36 k-points, spin-polarised) on 4 vCPUs (Intel Xeon).", "Our DFT code, r²SCAN+rVV10 relaxation (8 atoms, 36 k-points, 5 steps): 14 s on 4 vCPUs (Intel Xeon).", "Our DFT code, r²SCAN+rVV10 relaxation (8 atoms, 196 k-points, 4 steps): 10 s on 16 vCPUs (Intel Xeon).", "Our DFT code, r²SCAN+rVV10 single point with band energies, 3 runs (8 atoms, 36 k-points): from 11 s (bands at 18 k-points) to 15 s (bands at 40 k-points) on 4 vCPUs (Intel Xeon), summing to 39 s.", "Our DFT code, r²SCAN+rVV10+SOC single point with band energies, 2 runs (8 atoms, 25 k-points): 8 s (bands at 8 k-points) and 10 s (with a search for the band edges over many further k-points) on 16 vCPUs.", "Together these used 13 vCPU-minutes."]}}